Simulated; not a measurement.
{"formula": "TaCo2", "space_group": "Fd-3m", "property": "plasma frequency and Fermi velocity", "method": {"name": "r²SCAN", "program": "The DFT code and BoltzTraP2 26.3.1", "known_error": "In our tests on 28 metals, its plasma frequencies missed the measured ones by 13% in the median and were mostly too high, most of all in the magnets Fe and FeSn, at 1.7 and 2.6 times the measured."}, "notes": ["BoltzTraP2 interpolated the bands from 104 irreducible k-points. The sums over the Fermi surface are at 300 K, without spin–orbit coupling. The plasma frequency is Drude's, unscreened. All electrons are taken to have one mean free path λ, which isn't calculated. Correlations that make electrons heavier are left out.", "These are the figures of the magnetic order that is given, and can change much with that order.", "The remaining notes are on the crystal's structure and ground state.", "A real form can lie above another if it is made at high pressure or temperature. DFT can also misrank two forms, as r²SCAN puts rutile above anatase, and hcp Co above bcc.", "r²SCAN puts the magnetic metals Cr, Fe and Co too low in energy beside many of their compounds, so one that has been made can seem unstable, most of all where that element is among its competing phases.", "r²SCAN can give a metal moments that are too large, or that the real one lacks, and can choose the wrong order."], "caution": "The crystal's structure or ground state is in some doubt; see the notes after the results.", "values": {"plasma_frequency_eV": 2.93, "rms_fermi_velocity_1e5_m_per_s": 2.49, "resistivity_times_mean_free_path_1e-16_ohm_m2": 16.1, "spin_polarisation_of_current_percent": 34}, "structure": {"origin_choice": 2, "cell": {"a": 6.754}, "sites": [["Ta", "8a", 0.125, 0.125, 0.125], ["Co", "16d", 0.5, 0.5, 0.5]], "relaxed_in": "r²SCAN", "starting_structure": "a measured one from the Crystallography Open Database"}, "ground_state": {"method": "r²SCAN", "program": "dft", "energy_above_hull_meV_per_atom": 34, "magnetic_order": "ferromagnetic"}, "notes_on_the_results": {"notes": ["The mean plasma frequency is 2.40 eV for the majority spin and 1.68 eV for the minority spin, which add in squares. In these sums the two spins have 0.44 and 0.24 states per eV and atom, with root-mean-square velocities of 2.54 and 2.39 × 10⁵ m/s. With one relaxation time, the current's spin polarisation is 34%, in favour of the majority spin.", "The remaining notes are on the crystal's structure and ground state.", "Another structure of this formula, one built by analogy in space group I4/mmm, lies 12 meV per atom below the crystal."]}, "run_times": {"this_property": ["r²SCAN single point with band energies, 2 runs (6 atoms, 11×11×11 k-mesh, spin-polarised): 20 s (bands at 45 k-points) and 25 s (bands at 104 k-points) on 4 vCPUs (AMD EPYC).", "r²SCAN single point with band energies (6 atoms, 11×11×11 k-mesh, bands at 320 k-points, spin-polarised): 10 s on 16 vCPUs (AMD EPYC).", "BoltzTraP2, band interpolation and Boltzmann transport, 2 runs (6 atoms): 8 s (14 bands, 45 irreducible k-points) and 8 s (15 bands, 104 irreducible k-points) on 4 vCPUs (AMD EPYC).", "Together these used 6.7 vCPU-minutes."]}}